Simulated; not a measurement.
{"formula": "BaAg2HfSe4", "space_group": "I222", "property": "refractive index and optical absorption", "method": {"name": "r²SCAN+rVV10 by independent particles, moved to HSE06's gap, without excitons, local fields, phonons or spin–orbit coupling", "program": "dft", "known_error": "In our tests on 54 crystals with direct gaps over 1.2 eV, it missed the refractive index measured below the gap by 3% on average, while Abbe numbers were about a quarter too high, and absorption near the edge was often only half the measured."}, "notes": ["The onsets share the error of HSE06's gap. In our tests on nine compounds of Cu with an early transition metal, HSE06 was usually too wide, by 0.3 eV on average, and in two such oxides of Ag it was within 0.25.", "Coordinates of k are in the reciprocal axes of the conventional cell.", "The remaining notes are on the crystal's structure and ground state.", "r²SCAN+rVV10 puts Cu's and Ag's filled d levels too high, so such a compound's gap is typically 0.6 to 1.1 eV too narrow, and can close."], "caution": "Some of these results are doubtful; see the notes after them.", "structure": {"cell": {"a": 6.865, "b": 7.573, "c": 8.509}, "sites": [["Ag", "4i", 0, 0, 0.333], ["Ba", "2b", 0.5, 0, 0], ["Hf", "2d", 0, 0.5, 0], ["Se", "8k", 0.1996, 0.2998, 0.8271]], "relaxed_in": "r²SCAN+rVV10", "starting_structure": "a calculated one from the Alexandria database"}, "values": {"refractive_index_at_long_wavelengths": 2.61, "electronic_permittivity": 6.83, "refractive_index_at_589_nm": 2.92, "refractive_index_at_589_nm_by_polarisation": {"along a": 2.88, "along b": 3.0, "along c": 2.9}, "birefringence_at_long_wavelengths": 0.087, "birefringence_at_589_nm": 0.117, "abbe_number": null, "onset_of_direct_absorption_at_1_per_μm_eV": 1.89, "onset_above_band_gap_eV": 0.43, "onset_of_direct_absorption_at_10_per_μm_eV": 2.86, "direct_absorption_at_589_nm_per_μm": 2.7, "efficiency_of_an_ideal_solar_cell_0.5_μm_thick_by_direct_absorption_percent": 17.7}, "ground_state": {"method": "r²SCAN+rVV10", "program": "dft", "energy_above_hull_meV_per_atom": 91, "magnetic_order": "none"}, "notes_on_the_results": {"notes": ["Every transition is moved up by 0.50 eV, which makes the least direct gap 1.84 eV, as in HSE06. The band gap in HSE06 is 1.46 eV, and without phonons nothing is absorbed between the two.", "The transition across r²SCAN+rVV10's least direct gap, at the zone-boundary point k = (0, 0, 1), is allowed: its Kane energy 2|p|²/m is 1.17 eV, as a mean over polarisations (0.00 along a, 0.00 along b and 3.5 along c).", "Some polarisation reaches 1 per μm at 1.85 eV, and at 2.55 eV all of them do, a spread of 0.70 eV. By axis, it is first reached at 2.55 eV along a, 1.92 eV along b and 1.85 eV along c.", "Up to 9 eV, the mean ε₂, smoothed by 0.1 eV, has a peak of 11 at 4.8 eV.", "Light of 589 nm lies above the direct gap, so the index there is the real part of a complex one, which we haven't tested and which can change fast with the wavelength. The mean index rises by 0.1352 from 656 to 486 nm, for an Abbe number of 14.2, which doesn't count, since the crystal absorbs at or near those wavelengths.", "Sunlight (AM1.5G) offers 30.5 mA/cm² above the band gap of 1.46 eV, of which a film 500 nm thick on a mirror, with no reflection at its front, absorbs 16.8 by direct transitions. With only the radiative loss of a perfect absorber with that gap, a film's efficiency would be 17.7%. With so indirect a gap a real film also absorbs with a phonon's help, as silicon does, and could be far more efficient."]}, "run_times": {"this_property": ["HSE06 single point with band energies (8 atoms, 4×4×4 k-mesh, bands at 3 k-points): 30 s on 16 vCPUs (AMD EPYC).", "HSE06 single point (8 atoms, 4×4×4 k-mesh): 25 s on 16 vCPUs (AMD EPYC).", "r²SCAN+rVV10 single point with independent-particle optics (8 atoms, 144 k-points, 72-point k-mesh for the optics, 119 bands, k·p interpolation between the k-points): 64 s on 4 vCPUs (AMD EPYC).", "r²SCAN+rVV10 single point with independent-particle optics (8 atoms, 144 k-points, 1 k-point for the optics, 23 empty bands): 41 s on 4 vCPUs (AMD EPYC).", "Together these used 22 vCPU-minutes."]}}